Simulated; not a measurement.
{"formula": "LuNi2B2C", "space_group": "I4/mmm", "property": "relaxed structure and ground state", "method": {"name": "HSEsol", "program": "dft", "in_general": "The crystal is relaxed with density functional theory in a plane-wave PAW code, using HSEsol, a hybrid of PBEsol with a quarter of exact exchange at short range, with spin. DFT starts from a learned potential's guess (PET-MAD or PET-OMat) where that lies near the starting structure, and from the starting structure too where the guess goes far. A few collinear magnetic orders are tried wherever a moment survives, and the relaxation keeps the starting symmetry unless such an order lowers it. All this is at 0 K, for perfectly ordered crystals, without zero-point energy, spin–orbit coupling, a Hubbard U or long-range dispersion forces. Here r²SCAN relaxes each crystal first and searches its magnetic orders. HSEsol then relaxes it again on a coarser k-mesh, and its energy is corrected to the usual mesh by the change that r²SCAN shows between the two. In HSE06, where we tested it, that leaves an error of about 2 meV per atom in an insulator, and up to 20 in a metal. Where both functionals give a crystal no moments and a gap of over 0.15 eV, and r²SCAN shows that the coarser mesh displaces its structure, that is corrected in the same way.", "caveats": ["Elemental Ni's magnetic order and energy are in doubt, since its d orbitals have several states. In our tests in HSE06, a ferromagnet of lower symmetry lay 0.05 eV per atom below the cubic one that was compared.", "HSEsol keeps HSE06's screening length, which HSE06's authors chose partly by its agreement with 13 solids' measured band gaps."]}, "notes": ["HSEsol began from r²SCAN's result, and ran on a coarser k-mesh. Its energy is corrected to the usual mesh by the change that r²SCAN shows between the two, which in a metal leaves it uncertain by 5 to 20 meV per atom.", "Elemental Ni's magnetic order and energy are in doubt, since its d orbitals have several states. In our tests in HSE06, a ferromagnet of lower symmetry lay 0.05 eV per atom below the cubic one that was compared."], "values": {"volume_Å3_per_atom": 10.15, "density_g_per_cm3": 8.89, "formation_energy_eV_per_atom": -0.519, "band_gap_eV": 0.0, "magnetic_order": "ferromagnetic", "net_spin_moment_μB_per_formula_unit": 0.36, "largest_atomic_spin_moment_μB": 0.16}, "structure": {"cell": {"a": 3.437, "c": 10.312}, "sites": [["Lu", "2a", 0, 0, 0], ["Ni", "4d", 0, 0.5, 0.25], ["B", "4e", 0, 0, 0.3564], ["C", "2b", 0, 0, 0.5]], "relaxed_in": "HSEsol", "starting_structure": "a calculated one from the Materials Project", "before_relaxation": {"space_group": "I4/mmm", "cell": {"a": 3.466, "c": 10.546}, "sites": [["Lu", "2a", 0, 0, 0], ["Ni", "4d", 0, 0.5, 0.25], ["B", "4e", 0, 0, 0.359], ["C", "2b", 0, 0, 0.5]]}}, "notes_on_the_results": {"notes": ["Relaxed LuNi₂B₂C: space group I4/mmm, 6 atoms in the primitive cell, 10.15 Å³ per atom, 8.89 g/cm³", "Neighbours: Lu has 4 C at 2.43 Å, 8 B at 2.85 Å, 8 Ni at 3.10 Å and 4 Lu at 3.44 Å. Ni has 4 B at 2.04 Å, 4 Ni at 2.43 Å and 4 Lu at 3.10 Å [NiB₄ tetrahedron, angles 107 to 115°]. B has 1 C at 1.48 Å and 4 Ni at 2.04 Å. C has 2 B at 1.48 Å (180° apart) and 4 Lu at 2.43 Å.", "Formation energy: −0.519 eV per atom, from hcp Lu (space group P6_3/mmc, ferromagnetic in the lowest state that our search found in HSEsol, unlike the real metal), ferromagnetic fcc Ni (space group Fm-3m), α-rhombohedral B (space group R-3m) and graphite (space group P6_3/mmc).", "Magnetism: ferromagnetic, with a net moment of 0.36 μB per formula unit (μ₀M = 0.069 T). The moments within atomic spheres, whose radii are about 0.4 of each atom's shortest bond and so grow with it, are Ni 0.16 μB. r²SCAN gives smaller moments or none. These came from a start with parallel high spins in HSEsol, which ended 3 meV per atom below its run from r²SCAN's state, before any atom moved. Opposed spins of that size weren't tried, so they may lie lower.", "r²SCAN had relaxed the crystal to 10.40 Å³ per atom.", "Band gap (HSEsol): none, so it is a metal."]}, "run_times": {"this_calculation": ["r²SCAN single point, 17 runs: from 4 s (6 atoms, 243 k-points) to 82 s (6 atoms, 1,600 k-points, spin-polarised) on 4 vCPUs, summing to 9.1 min.", "r²SCAN relaxation (6 atoms, 800 k-points, 5 steps): 32 s on 4 vCPUs (AMD EPYC).", "r²SCAN relaxation (6 atoms, 1,600 k-points, 5 steps): 10 s on 16 vCPUs (AMD EPYC).", "HSEsol single point, 3 runs (6 atoms, 243 k-points): from 21 s to 97 s (spin-polarised) on 16 vCPUs, summing to 2.8 min.", "HSEsol relaxation, 2 runs (6 atoms, 243 k-points, 6 steps): 3.0 min (spin-polarised) and 3.4 min on 16 vCPUs (AMD EPYC).", "Together these used 3.2 vCPU-hours."]}}